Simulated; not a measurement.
{"formula": "FrInTe", "space_group": "Cmcm", "property": "optical response and colour of a metal", "method": {"name": "r²SCAN+rVV10", "program": "dft", "known_error": "In our tests on 21 metals, its reflectance near 633 nm missed the measured one by 4 percentage points in the median, but by 19 to 28 in copper, TiN and AuAl₂, and in an earlier test by 38 in VN."}, "notes": ["The spectrum is that of independent particles, without local fields or spin–orbit coupling. The free electrons' damping isn't calculated, but taken as 0.1 eV. The transitions between bands are smeared by 0.1 eV, and their lifetimes, which would smooth peaks and dips, are left out.", "A reflectance is a flat surface's at normal incidence, and the colour is that of its mirror reflection in daylight. They and ε are means over polarisations. The film is free-standing and has that mean ε, and the sunlight is AM1.5G. The sphere is far smaller than the wavelength, and a value for a range is a mean over photon energy. The dip is the lowest clear local minimum from 390 to 750 nm, and its place is only rough.", "The remaining notes are on the crystal's structure and ground state.", "Nearly all the compounds of Fr from which the hull is built are copies of like elements' compounds, so a missing competing phase is likelier than usual."], "caution": "Some of these results are doubtful; see the notes after them.", "values": {"unscreened_plasma_energy_of_free_electrons_eV": null, "polarisation_of_plasmon_and_onset": "none, as they are those of the mean ε", "lowest_plasmon_eV": null, "interband_onset_eV": null, "reflectance_percent": {"450 nm": 29, "550 nm": 24, "633 nm": 20, "650 nm": 20}, "permittivity_at_633_nm": {"ε1": 7.1, "ε2": 1.5}, "dip_in_reflectance": {"wavelength_nm": 660, "reflectance_percent": 20}, "interband_ε2": {"0.5 eV": 8.3, "0.75 eV": 8.7, "1 eV": 7.1, "1.25 eV": 2.3, "1.5 eV": 1.3, "2 eV": 1.5, "3 eV": 6.1, "5 eV": 6.2}, "colour_CIELAB": {"L*": 56, "a*": -3, "b*": -8, "C*": 9}, "sunlight_absorbed_by_an_opaque_piece_percent": 70, "daylight_through_a_10_nm_film_percent": 71, "width_of_hyperbolic_range_eV": 0.45, "absorption_of_a_small_sphere_in_water_um2_per_um3": {"400 to 700 nm": 6.2, "700 to 1350 nm": 8.4}, "mean_interband_ε2_from_800_to_2500_nm": 5.6}, "structure": {"cell": {"a": 4.568, "b": 20.07, "c": 5.581}, "sites": [["Fr", "4c", 0, 0.1797, 0.25], ["In", "4c", 0, 0.9754, 0.25], ["Te", "4c", 0, 0.3805, 0.25]], "relaxed_in": "r²SCAN+rVV10", "starting_structure": "a guess, made by putting other elements into another crystal's structure, with its cell estimated from like compounds, by learned potentials and a fit to DFT's volumes"}, "ground_state": {"method": "r²SCAN+rVV10", "program": "dft", "energy_above_hull_meV_per_atom": 47, "magnetic_order": "none"}, "notes_on_the_results": {"notes": ["In this method it is a semimetal, whose few free carriers depend on how the Fermi level is smeared. Their plasma energy comes out about 0.8 eV (0.3 along a, 0.2 along b and 1.3 along c), which is too rough to count as a value, and the plasmon gets none either.", "Up to 8 eV, the mean ε₂ of the transitions between bands has local peaks of 12 at 0.8 eV and 12 at 4.1 eV. It is already over 1 at 0.3 eV, the lowest energy that is looked at, so no onset is given.", "At 633 nm, by axis, ε is 9.6 + 0.77i along a, 9.7 + 2.7i along b and 2.1 + 1.0i along c. Depending on the polarisation, it reflects 26% along a, 28% along b and 6% along c, a contrast of 22 points.", "Between 0.5 and 5 eV, a small sphere of it in water absorbs with its most prominent peak at 1.50 eV, where its cross-section for each volume is 19 μm² per μm³ and ε is −2.8 + 2.6i for the polarisation that absorbs most. By 5 eV that cross-section has risen further, to 74. The sphere's plasmon needs ε₁ near −3.5 and a small ε₂.", "From 1.07 eV to 1.52 eV the crystal is hyperbolic: ε₁ is negative for one polarisation and positive for another, and in both larger in size than ε₂. The loss matters least at 1.32 eV, where ε is 8.1 + 0.77i along a, 8.1 + 0.24i along b and −6.1 + 4.5i along c. Its lower end is set by the negative ε₁, and just beyond it ε is −14 + 14i along c. Its upper end is set by the negative ε₁, and just beyond it ε is −2.4 + 2.4i along c.", "The remaining notes are on the crystal's structure and ground state.", "The ground state's bands, in r²SCAN+rVV10, touch or overlap only slightly, and that functional can close a real gap."]}, "run_times": {"this_property": ["r²SCAN+rVV10 single point with independent-particle optics (6 atoms, 280 k-points, 67 empty bands, k·p interpolation between the k-points): 54 min on 4 vCPUs (Intel Xeon)."]}}